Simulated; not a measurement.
{"formula": "Cs2TlLaO4", "space_group": "I-4", "property": "Bader charges", "method": {"name": "r²SCAN+rVV10, with Bader's analysis of the density", "program": "our DFT code", "known_error": "In our tests on over 100 crystals, our DFT code's and VASP's mean charges of an element differed by 0.01 e in the median, and by about 0.3 e at most, in perchlorates, where our DFT code's match a calculation with all the electrons."}, "notes": ["A Bader charge is not an oxidation state: in a salt it's usually smaller, and in an alloy it also counts how the atoms share the space.", "Our own script averages the atoms' charges, and gives any maximum of the density on a bond between two like atoms of a non-metal or metalloid to those atoms.", "The values leave out spin–orbit coupling.", "The remaining notes are on the crystal's structure and ground state.", "The gap in r²SCAN+rVV10 is typically 20 to 30% too narrow, by our tests."], "structure": {"cell": {"a": 6.622, "c": 8.391}, "sites": [["Cs", "2a", 0, 0, 0], ["Cs", "2c", 0, 0.5, 0.25], ["Tl", "2b", 0, 0, 0.5], ["La", "2d", 0, 0.5, 0.75], ["O", "8g", 0.155, 0.2455, 0.6161]], "relaxed_in": "r²SCAN+rVV10", "starting_structure": "a calculated one from the Alexandria database"}, "values": {"mean_charges_e": {"Cs": 0.82, "Tl": 1.4, "La": 2.02, "O": -1.27}, "mean_basin_volumes_Å3": {"Cs": 34.0, "Tl": 21.0, "La": 22.5, "O": 18.1}}, "ground_state": {"method": "r²SCAN+rVV10", "program": "our DFT code", "energy_above_hull_meV_per_atom": 82, "magnetic_order": "none"}, "run_times": {"this_property": ["Our DFT code, r²SCAN+rVV10 single point with Bader charges (8 atoms, 192 k-points): 8 s on 4 vCPUs (AMD EPYC)."]}}